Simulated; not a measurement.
{"formula": "Ba6N3HCl2", "space_group": "P-3m1", "property": "lattice thermal conductivity", "of": {"temperature_K": 300}, "method": {"name": "the phonons' Boltzmann equation with three-phonon, four-phonon and isotope scattering, and wave-like tunnelling between branches, on forces from r²SCAN+rVV10", "program": "The DFT code, phono3py 4.13 and FourPhonon 1.3, with our own scripts for the force constants", "known_error": "In our tests near 300 K, some in PBEsol, crystals that were too anharmonic for this method or had imaginary modes came out at 0.3 to 4 times the measured value."}, "notes": ["The crystal is taken as perfectly ordered, and any mixing of its elements on one kind of site, as in a solid solution, would usually lower the conductivity, and greatly if their masses differ widely.", "An element's sites are numbered in the order in which the structure lists them.", "Wavevectors q are in the reciprocal axes of the conventional cell.", "The remaining notes are on the crystal's structure and ground state.", "The gap in r²SCAN+rVV10 is typically 20 to 30% too narrow, by our tests."], "caution": "Some of these results are doubtful; see the notes after them.", "values": {"conductivity_W_per_m_K": null}, "structure": {"cell": {"a": 4.046, "c": 22.015}, "sites": [["Ba", "2c", 0, 0, 0.2792], ["Ba", "2d", "1/3", "2/3", 0.0672], ["Ba", "2d", "1/3", "2/3", 0.5861], ["N", "1a", 0, 0, 0], ["N", "2d", "1/3", "2/3", 0.346], ["H", "1b", 0, 0, 0.5], ["Cl", "2d", "1/3", "2/3", 0.8268]], "relaxed_in": "r²SCAN+rVV10", "starting_structure": "a calculated one, made by putting other elements into a structure from the Materials Project or the Crystallography Open Database and relaxing it with the learned potential PET-OMat"}, "ground_state": {"method": "r²SCAN+rVV10", "program": "dft", "energy_above_hull_meV_per_atom": 7, "magnetic_order": "none"}, "notes_on_the_results": {"notes": ["The conductivity isn't settled, since at 300 K the calculated widths of its phonons are on average 9.3% of their frequencies, and we trust this perturbation theory only up to 8%. The fitted force constants give no imaginary phonon.", "The solution itself came to 1.38 W/(m K), as a mean over directions. That and the figures below may be far off, and count as no values. In our tests, crystals that were too anharmonic mostly came out at 0.4 to 0.9 times their measured conductivities, but CuI at 4 times. The force constants were fitted to the forces in 90 randomly displaced supercells, with Born charges found by perturbation theory with r²SCAN.", "By direction, the solution came to 1.66 W/(m K) in the plane of a and b, and 0.81 along c.", "The heat capacity is 1.46 MJ/(m³ K). In displacements as large as classical thermal motion's, the cubic forces are 22% of the harmonic ones. The strongest bonds set that figure, which says little of a loosely held atom. Over all the modes, most of which carry little heat, the phonons' widths are on average 9.3% of their frequencies. Four-phonon collisions make 14% of the scattering of those that carry the heat.", "Half of the heat is carried by phonons below 49 cm⁻¹, and nine tenths below 252, in a spectrum that reaches 799 and whose widest gap runs from 427 to 493. Half is carried by free paths of over 4.2 nm, in modes that hold 3.9% of the heat capacity. Half is carried by phonons that are faster than 1.8 km/s, and half by those that live longer than 2.7 ps. These medians follow whichever modes still carry the heat, so more scattering can raise them. Those figures are of the mean over directions. In the worst one, half of the heat is carried by modes that hold 0.12% of the heat capacity, and the carriers' velocities have a median component that way of 1.6 km/s, and their lifetimes a median of 22 ps. In the best, those are 3.8%, 1.5 km/s and 2.1 ps.", "By frequency, in steps of 50 cm⁻¹ from zero, the shares of the heat are 51, 29, 5, 2, 3, 4 and 4%, with 3% above 350. By branch, counted from the lowest at each wavevector, the first 6 carry 14, 13, 12, 5, 5 and 5%, and the other 30 together 45%.", "These are the 8 modes with the largest shares of the heat on this mesh of 675 wavevectors, each with its number of equivalent wavevectors, its frequency, speed and lifetime, and their joint share: branch 3 at q = (1/15, 0, 0), ×6, 24 cm⁻¹, 3.7 km/s, 13 ps, 3.9%; branch 2 at q = (0, 1/15, 1/3), ×6, 16 cm⁻¹, 1.9 km/s, 53 ps, 3.3%; branch 3 at q = (0, 0, 1/3), ×2, 19 cm⁻¹, 3.5 km/s, 42 ps, 3.3%; branch 1 at q = (1/15, 0, 0), ×6, 13 cm⁻¹, 2.1 km/s, 30 ps, 2.8%; branch 2 at q = (1/15, 0, 0), ×6, 13 cm⁻¹, 2.2 km/s, 25 ps, 2.6%; branch 1 at q = (1/15, 0, 1/3), ×6, 17 cm⁻¹, 2.1 km/s, 29 ps, 2.4%; branch 6 at q = (0, 1/15, 1/3), ×6, 32 cm⁻¹, 3.5 km/s, 6.6 ps, 1.4%; branch 1 at q = (0, 1/15, 1/3), ×6, 13 cm⁻¹, 1.5 km/s, 31 ps, 1.3%. The modes nearest Γ also stand for the longer waves that the mesh misses, so their shares, and those of the lowest frequencies, depend on the mesh.", "It would be 14% higher without four-phonon scattering, the same with one isotope of each element, and the same by relaxation times. Tunnelling between modes gives 23% of it, or 0.32 W/(m K), which is left out of the shares of the heat above. Our own correction for the longest sound waves, which phono3py's mesh samples poorly, gives 8% of the conductivity. In grains of 100 nm, whose walls scatter every phonon, it is 1.22 W/(m K), or 88% as much. That includes 0.32 W/(m K) of tunnelling, which was calculated again with the walls' scattering added to the modes' widths. Of the heat in those grains, tunnelling aside, half is carried below 59 cm⁻¹ and nine tenths below 270, and the lowest three branches carry 32%. With tunnelling, the conductivity within such a grain is 1.52 W/(m K) along a, 1.52 along b and 0.61 along c. Tunnelling isn't calculated again for the mean values without four-phonon scattering and with one isotope of each element, but is held at 0.32 W/(m K).", "By the fitted force constants, the lowest optical mode at Γ is 24 cm⁻¹, moving the atoms mostly perpendicular to c, with 96% of its kinetic energy on Ba (54% on Ba3 and 42% on Ba1); and the lowest mode of the waves that double the cell, at A, is 15 cm⁻¹, moving the atoms mostly perpendicular to c, with 89% of its kinetic energy on Ba (48% on Ba2 and 22% on Ba1). Under 40 cm⁻¹ the fit can be off by tens of cm⁻¹, and can hide a weak instability. A mode can be low because its atoms are heavy, so these shares needn't show which atom is held most loosely.", "At 300 K its phonons are strongly damped. Heat then also shifts their frequencies, which is left out, and can change the value by a third or more. Hydrogen's zero-point motion is large, and its effect on the force constants is left out. In our test, r²SCAN gave LiH 1.5 times its measured conductivity, and NaH 3 times a pressed pellet's.", "A separate calculation of its harmonic spectrum, by frozen waves, found no imaginary mode at its own wavevectors."]}, "run_times": {"this_property": ["Drawing of randomly displaced supercells: 1 s on 4 vCPUs (AMD EPYC).", "r²SCAN+rVV10 single point, 94 runs: from 6 s (36 atoms, 9 k-points) to 37 s (48 atoms, 8 k-points) on 16 vCPUs, summing to 27 min.", "r²SCAN DFPT permittivity and Born charges with their ground state (12 atoms, 144 k-points, further k-points of its own for the field's response): 23 s on 16 vCPUs (Intel Xeon).", "phono3py and FourPhonon, phonon Boltzmann transport with three-phonon scattering and randomly sampled four-phonon processes, after a fit of force constants to given forces (12 atoms, 675 three-phonon q-points): 3.0 min on 16 vCPUs (Intel Xeon).", "Together these used 8.0 vCPU-hours."]}}